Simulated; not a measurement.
{"formula": "LiSr3NbO6", "space_group": "R-3c", "property": "electric field gradients and quadrupole couplings", "method": {"name": "r²SCAN", "program": "dft", "known_error": "In our tests on 74 crystals, 83 quadrupole couplings of various elements lay typically 10% from the measured ones, and within 25% four times in five, though small ones can be far off."}, "notes": ["The gradients are for atoms at rest. Vzz is the tensor's principal value of largest size. A coupling is the size of eQVzz/h, for the isotope's tabulated quadrupole moment Q (Stone, IAEA, INDC(NDS)-0833, 2021).", "The remaining notes are on the crystal's structure and ground state.", "In a wide-gap oxide of Ti, V, Nb, Ta, Mo or W, the gap in r²SCAN is typically 0 to 15% below the measured edge of absorption, by our tests."], "structure": {"cell": {"a": 9.802, "c": 11.17}, "sites": [["Li", "6a", 0, 0, 0.25], ["Sr", "18e", 0.3534, 0, 0.25], ["Nb", "6b", 0, 0, 0], ["O", "36f", 0.0243, 0.1763, 0.3955]], "relaxed_in": "r²SCAN", "starting_structure": "a calculated one from the Materials Project"}, "values": {"sites": {"Li": {"Vzz_1e21_V_per_m2": -0.061, "asymmetry": 0.0, "isotope": "7Li", "quadrupole_coupling_size_MHz": 0.059, "highest_NQR_line_MHz": 0.03}, "Sr": {"Vzz_1e21_V_per_m2": -4.2, "asymmetry": 0.78, "isotope": "87Sr", "quadrupole_coupling_size_MHz": 31.0, "highest_NQR_line_MHz": 4.91}, "Nb": {"Vzz_1e21_V_per_m2": -0.94, "asymmetry": 0.0, "Vzz_axis": "along c", "isotope": "93Nb", "quadrupole_coupling_size_MHz": 7.28, "highest_NQR_line_MHz": 1.21}, "O": {"Vzz_1e21_V_per_m2": -1.1, "asymmetry": 0.27, "isotope": "17O", "quadrupole_coupling_size_MHz": 0.679, "highest_NQR_line_MHz": 0.201}}}, "ground_state": {"method": "r²SCAN", "program": "dft", "energy_above_hull_meV_per_atom": 0, "magnetic_order": "none"}, "notes_on_the_results": {"notes": ["By Löwdin's projections, Nb's d orbitals hold 3.14 electrons, and dxy + dx²−y² − (dxz + dyz)/2 − dz² is −0.01, with z along the axis of Vzz. These counts move charge from anions to cations, so they compare only between sites with like neighbours, and to about 0.03 electron. A positive imbalance makes Vzz more positive, but uneven p orbitals, which aren't counted, often outweigh it."]}, "run_times": {"this_property": ["r²SCAN single point with electric field gradients (22 atoms, 128 k-points): 10 s on 4 vCPUs (AMD EPYC).", "r²SCAN single point (22 atoms, 128 k-points): 21 s on 4 vCPUs (AMD EPYC).", "Together these used 2.1 vCPU-minutes."]}}